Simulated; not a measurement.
{"formula": "Rb3Ag2ZnF9", "space_group": "P-3m1", "property": "electric field gradients and quadrupole couplings", "method": {"name": "r²SCAN", "program": "dft", "known_error": "In our tests on 74 crystals, none a known magnet or with a U, 83 quadrupole couplings lay typically 10% from the measured ones, but small ones can be far off, and in four salts with nearly degenerate d orbitals Fe's Mössbauer splittings were mostly 1.6 to 3 times too large."}, "notes": ["The gradients are for atoms at rest. Vzz is the tensor's principal value of largest size. A coupling is the size of eQVzz/h, for the isotope's tabulated quadrupole moment Q (Stone, IAEA, INDC(NDS)-0833, 2021). A site's number counts its element's sites in the structure's order.", "The remaining notes are on the crystal's structure and ground state.", "r²SCAN can choose the wrong magnetic order, or give one to a crystal that really has none."], "caution": "The crystal's structure or ground state is in some doubt; see the notes after the results.", "values": {"sites": {"Rb1": {"Vzz_1e21_V_per_m2": -1.12, "asymmetry": 0.25, "isotope": "87Rb", "quadrupole_coupling_size_MHz": 3.61, "highest_NQR_line_MHz": 1.83}, "Rb2": {"Vzz_1e21_V_per_m2": 0.66, "asymmetry": 0.23, "isotope": "87Rb", "quadrupole_coupling_size_MHz": 2.12, "highest_NQR_line_MHz": 1.07}, "Ag": {"Vzz_1e21_V_per_m2": 3.65, "asymmetry": 0.02}, "Zn": {"Vzz_1e21_V_per_m2": 1.3, "asymmetry": 0.13, "Vzz_axis": "towards a neighbouring F", "isotope": "67Zn", "quadrupole_coupling_size_MHz": 3.84, "highest_NQR_line_MHz": 1.15}, "F1": {"Vzz_1e21_V_per_m2": 17.0, "asymmetry": 0.0}, "F2": {"Vzz_1e21_V_per_m2": 12.5, "asymmetry": 0.0}}}, "structure": {"cell": {"a": 6.039, "c": 7.406}, "sites": [["Rb", "1a", 0, 0, 0], ["Rb", "2d", "1/3", "2/3", 0.3354], ["Ag", "2d", "1/3", "2/3", 0.8253], ["Zn", "1b", 0, 0, 0.5], ["F", "3e", 0.5, 0, 0], ["F", "6i", 0.1575, 0.8425, 0.6568]], "relaxed_in": "r²SCAN", "starting_structure": "a calculated one from the Alexandria database"}, "ground_state": {"method": "r²SCAN", "program": "dft", "energy_above_hull_meV_per_atom": 9, "magnetic_order": "antiferromagnetic"}, "notes_on_the_results": {"notes": ["The gradients are those of the magnetic state, whose order, uneven filling of the orbitals or slight distortion can give a site a gradient or an asymmetry that the structure's symmetry forbids. Where it makes a site's atoms differ, the largest is given. Vzz runs from +15.8 to +17.0 at F1 and from +11.0 to +12.5 at F2. An NQR line leaves out the hyperfine field of that order, which would split it.", "The remaining notes are on the crystal's structure and ground state.", "In its magnetic order, a distortion strains the crystal by up to 0.9% and shifts atoms by up to 0.03 Å, which is averaged out in the structure that is given.", "Without a U, the gap in r²SCAN of a compound with moments on an open d shell can be several times too narrow."]}, "run_times": {"this_property": ["r²SCAN single point with electric field gradients (30 atoms, 72 k-points, spin-polarised): 68 s on 16 vCPUs (Intel Xeon)."]}}